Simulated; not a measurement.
{"formula": "RbLuSe2", "space_group": "R-3m", "property": "band gap", "method": {"name": "HSE06, without phonons or spin–orbit coupling, but for the values that name the coupling", "program": "dft", "known_error": "In our tests on 150 semiconductors to which it gave 1 to 4 eV, HSE06 missed the measured gap by 0.3 eV on average, and was up to about 1 eV too narrow in ionic ones."}, "notes": ["The change that spin–orbit coupling makes to the gap is from HSE06 made self-consistent with it.", "In our tests on 16 gaps under 4 eV, HSE06 with the coupling was 0.2 eV narrower than measured on average, and it can be 1 eV narrower in an ionic crystal.", "Coordinates of k are in the reciprocal axes of the conventional cell."], "structure": {"cell": {"a": 4.113, "c": 23.645}, "sites": [["Rb", "3a", 0, 0, 0], ["Lu", "3b", 0, 0, 0.5], ["Se", "6c", 0, 0, 0.2314]], "relaxed_in": "r²SCAN+rVV10", "starting_structure": "a measured one from the Crystallography Open Database"}, "values": {"band_gap_eV": 2.77, "gap_type": "indirect", "valence_top_at": "Γ", "conduction_bottom_at": "zone-boundary point k = (0, 0.5, 1)", "least_direct_gap_eV": 3.6, "least_direct_gap_at": "Γ", "band_gap_with_spin_orbit_eV": 2.59, "least_direct_gap_with_spin_orbit_eV": 3.42}, "ground_state": {"method": "r²SCAN+rVV10", "program": "dft", "energy_above_hull_meV_per_atom": 0, "band_gap_eV": 2.26, "magnetic_order": "none"}, "run_times": {"this_property": ["HSE06 single point with band energies (4 atoms, 100 k-points, bands at 3 k-points): 11 s on 16 vCPUs (AMD EPYC).", "r²SCAN+SOC single point with band energies (4 atoms, 50 k-points, with a search for the band edges over many further k-points): 6 s on 16 vCPUs (AMD EPYC).", "HSE06+SOC single point (4 atoms, 100 k-points): 40 s on 16 vCPUs (AMD EPYC).", "r²SCAN single point, 2 runs (4 atoms): 4 s (100 k-points) and 7 s (392 k-points) on 4 vCPUs (AMD EPYC).", "r²SCAN single point with band energies, 2 runs (4 atoms, 100 k-points): 6 s (bands at 20 k-points) and 7 s (bands at 68 k-points) on 4 vCPUs (AMD EPYC).", "Together these used 17 vCPU-minutes."]}}